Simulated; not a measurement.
{"formula": "ScPtZn3", "space_group": "P2_1/m", "property": "plasma frequency and Fermi velocity", "method": {"name": "r²SCAN", "program": "The DFT code and BoltzTraP2 26.3.1", "known_error": "In our tests on 28 metals, its plasma frequencies missed the measured ones by 13% in the median and were mostly too high, most of all in the magnets Fe and FeSn, at 1.7 and 2.6 times the measured."}, "notes": ["BoltzTraP2 interpolated the bands from 949 irreducible k-points. The sums over the Fermi surface are at 300 K, without spin–orbit coupling. The plasma frequency is Drude's, unscreened. All electrons are taken to have one mean free path λ, which isn't calculated. Correlations that make electrons heavier are left out."], "caution": "The crystal's structure or ground state is in some doubt; see the notes after the results.", "structure": {"cell": {"a": 5.205, "b": 5.116, "c": 5.958, "beta": 91.67}, "sites": [["Sc", "2e", 0.1432, 0.25, 0.1794], ["Pt", "2e", 0.9122, 0.25, 0.6365], ["Zn", "2e", 0.6242, 0.25, 0.9651], ["Zn", "4f", 0.3446, 0.0049, 0.6699]], "relaxed_in": "r²SCAN", "starting_structure": "a calculated one from the Alexandria database"}, "values": {"plasma_frequency_eV": 3.19, "rms_fermi_velocity_1e5_m_per_s": 5.33, "resistivity_times_mean_free_path_1e-16_ohm_m2": 29.6, "lowest_plasma_frequency_eV": 2.56, "highest_plasma_frequency_eV": 3.78, "resistivity_times_mean_free_path_along_best_axis_1e-16_ohm_m2": 24.2, "resistivity_times_mean_free_path_along_worst_axis_1e-16_ohm_m2": 42.3}, "ground_state": {"method": "r²SCAN", "program": "dft", "energy_above_hull_meV_per_atom": 36, "magnetic_order": "none"}, "notes_on_the_results": {"notes": ["The plasma frequency is 3.78 eV along c, 3.12 along b and 2.56 normal to the bc plane, with a root mean square of 3.19. On their own k-mesh, these sums have 0.22 states per eV and atom at the Fermi level.", "The resistivity times λ is 24.2 × 10⁻¹⁶ Ω m² at 5° from c, 27.6 along b and 42.3 at 5° from the normal to the bc plane, with a harmonic mean of 29.6.", "The remaining notes are on the crystal's structure and ground state.", "Another structure of this formula, one from Alexandria in space group Pm-3m, lies 19 meV per atom below the crystal."]}, "run_times": {"this_property": ["r²SCAN single point with band energies, 5 runs (10 atoms, 300 k-points): from 10 s (bands at 144 k-points) to 23 s (bands at 949 k-points) on 16 vCPUs (Intel Xeon), summing to 83 s.", "BoltzTraP2, band interpolation and Boltzmann transport, 3 runs (10 atoms): from 3 s (5 bands, 144 irreducible k-points) to 8 s (6 bands, 949 irreducible k-points) on 4 vCPUs (AMD EPYC), summing to 15 s.", "Together these used 23 vCPU-minutes."]}}